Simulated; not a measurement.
{"formula": "CsRbRu2S4", "space_group": "Cm", "property": "Mössbauer parameters", "of": {"nucleus": "99Ru"}, "method": {"name": "r²SCAN+rVV10", "program": "dft", "known_error": "In our tests its isomer shifts missed 11 measured ones by 0.06 mm/s on average, of a range of 1.9."}, "notes": ["The parameters are for atoms at rest. Velocities are for the γ ray of 89.4 keV. The coupling is eQVzz, for the excited level's tabulated quadrupole moment Q of +231 mb (Stone, IAEA, INDC(NDS)-0833, 2021).", "The hyperfine field rests on the calculated magnetic order, leaves out its orbital and dipolar parts, which can be as large, and isn't given as a value. In our tests on two oxides, with parallel spins, it was 0.9 and 2.9 times the measured one.", "The isomer shift is against Ru metal, from the density at the nucleus by a straight line that is fitted to the measured shifts of 11 sites. Four of those are complex ions, which we calculated in salts of our own choice. We haven't compared this nucleus's calculated couplings with measured ones.", "The gradients are those of the magnetic state, whose order, uneven filling of the orbitals or slight distortion can give a site a gradient or an asymmetry that the structure's symmetry forbids.", "The gradient at Ru depends on how its open d shell is filled, which spin–orbit coupling, left out here, can change. In our tests on four salts of Fe with nearly degenerate d orbitals, the splittings were mostly 1.6 to 3 times too large.", "The remaining notes are on the crystal's structure and ground state.", "r²SCAN+rVV10 can choose the wrong magnetic order, or give one to a crystal that really has none."], "caution": "The crystal's structure or ground state is in some doubt; see the notes after the results.", "values": {"sites": {"Ru": {"isomer_shift_mm_per_s": -0.28, "quadrupole_coupling_mm_per_s": -1.09, "Vzz_1e21_V_per_m2": -14.0, "asymmetry": 0.02, "Vzz_axis": "along b", "contact_hyperfine_field_T": null}}}, "structure": {"cell": {"a": 12.644, "b": 5.406, "c": 6.923, "beta": 116.89}, "sites": [["Cs", "2a", 0, 0, 0], ["Rb", "2a", 0.3398, 0, 0.2801], ["Ru", "4b", 0.1661, 0.2502, 0.6353], ["S", "2a", 0.0053, 0, 0.5142], ["S", "2a", 0.3258, 0, 0.7533], ["S", "2a", 0.6569, 0, 0.3689], ["S", "2a", 0.678, 0, 0.9048]], "relaxed_in": "r²SCAN+rVV10", "starting_structure": "a calculated one from the Open Quantum Materials Database"}, "ground_state": {"method": "r²SCAN+rVV10", "program": "dft", "energy_above_hull_meV_per_atom": 93, "magnetic_order": "antiferromagnetic"}, "notes_on_the_results": {"notes": ["At Ru the calculation gives a contact hyperfine field of size 16.6 T.", "By Löwdin's projections, Ru's d orbitals hold 7.17 electrons, and dxy + dx²−y² − (dxz + dyz)/2 − dz² is −0.11, with z along the axis of Vzz. These counts move charge from anions to cations, so they compare only between sites with like neighbours, and to about 0.03 electron. A positive imbalance makes Vzz more positive, but uneven p orbitals, which aren't counted, often outweigh it.", "The remaining notes are on the crystal's structure and ground state.", "The crystal's relaxation began in space group Imm2 with 8 atoms in the primitive cell, and didn't keep that symmetry.", "Calculated moments can open a gap as narrow as this crystal's in one that is really a metal, as r²SCAN's do in TaSe₂, though a real gap may also be wider.", "The ground state leaves out spin–orbit coupling, which is strong on Ru, and can change or remove the moments, and with them the order and any gap."]}, "run_times": {"this_property": ["r²SCAN+rVV10 single point with electric field gradients (16 atoms, 240 k-points, spin-polarised): 3.2 min on 16 vCPUs (Intel Xeon).", "r²SCAN+rVV10 single point (16 atoms, 240 k-points, spin-polarised): 2.2 min on 16 vCPUs (Intel Xeon).", "Together these used 86 vCPU-minutes."]}}